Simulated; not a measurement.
{"formula": "Ba2ErCl7", "space_group": "P2_1/c", "property": "surface energy and band edges", "of": {"face": "(0 0 1)", "termination": "Cl, with Ba at 0.21 Å, Cl at 0.44 Å and Cl at 0.59 Å beneath it as cut"}, "method": {"name": "r²SCAN+rVV10 on a slab, with HSE06 for the band edges that are marked so", "program": "our DFT code", "known_error": "In our tests on ten faces, ionisation energies were on average 0.4 eV off in HSE06 and 0.8 in r²SCAN, and up to 1.1 and 1.7 too low (MgO), and seven faces' affinities 0.3 and 0.4 eV off on average, and up to 0.9 and 1.2; the surface energy is untested."}, "notes": ["The band edges are the crystal's own, and leave out the face's states in the gap.", "The cut breaks 9.6 Ba–Cl (3.06 to 3.27 Å) and 1.9 Er–Cl (2.65 Å) bonds per nm², for the two new faces together.", "The band edges leave out the 4f levels of Er, which may really lie in the gap and set the ionisation energy or the affinity.", "The slab is bare and stoichiometric. A learned potential (PET-OMat) chose its cut and starting positions, from which r²SCAN+rVV10 relaxed it, with its middle held. A reconstruction may have been missed.", "The remaining notes are on the crystal's structure and ground state.", "Er is calculated as trivalent, with its 4f electrons held in the core, so their moment and levels are left out. Its PAW file is pslibrary's, regenerated with an added f projector that was set by agreement with VASP.", "The gap in r²SCAN+rVV10 is usually too narrow, but the 4f levels that are left out, above all Pr's and Tb's, can really lie inside a wide gap, and make the real one narrower still."], "caution": "The crystal's structure or ground state is in some doubt; see the notes after the results.", "values": {"surface_energy_J_per_m2": 0.44, "ionisation_energy_eV": 6.95, "electron_affinity_eV": 1.56, "ionisation_energy_hse06_eV": 7.51, "electron_affinity_hse06_eV": 1.19, "gap_at_face_eV": 5.06, "filled_surface_states_above_valence_top_eV": 0.33, "tensile_surface_stress_averaged_over_directions_N_per_m": 0.5, "outer_atoms_move_out_from_slab_middle_A": {"Cl": -0.06}}, "structure": {"cell": {"a": 6.74, "b": 15.465, "c": 10.463, "beta": 90.56}, "sites": [["Ba", "4e", 0.2363, 0.0611, 0.3238], ["Ba", "4e", 0.2366, 0.7201, 0.4506], ["Er", "4e", 0.283, 0.1268, 0.782], ["Cl", "4e", 0.0116, 0.2429, 0.3022], ["Cl", "4e", 0.0131, 0.105, 0.586], ["Cl", "4e", 0.2094, 0.5408, 0.2861], ["Cl", "4e", 0.2114, 0.1396, 0.0296], ["Cl", "4e", 0.3678, 0.5701, 0.6225], ["Cl", "4e", 0.5001, 0.2284, 0.2961], ["Cl", "4e", 0.4977, 0.6044, 0.9287]], "relaxed_in": "r²SCAN+rVV10", "starting_structure": "a measured one from the Crystallography Open Database", "slab": {"atoms": 80, "thickness_A": 20.9, "surface_cell": {"a": 6.74, "b": 15.46, "gamma": 90.0}}}, "ground_state": {"method": "r²SCAN+rVV10", "program": "our DFT code", "energy_above_hull_meV_per_atom": 0, "magnetic_order_without_4f_moments": "none"}, "notes_on_the_results": {"notes": ["The remaining notes are on the crystal's structure and ground state.", "Learned potentials relaxed some other structures of this formula and put them higher, and DFT didn't calculate them, so one may still be lower."]}, "run_times": {"this_property": ["The learned potential PET-OMat, first guess at the structure, which DFT may not use (40 atoms): 16 s on 4 vCPUs (AMD EPYC).", "The learned potential PET-OMat, screening and relaxations of candidate slabs, 3 runs (at most 128 atoms): from 68 s (1 face) to 15 min (15 faces) on 16 vCPUs, summing to 19 min.", "Our DFT code, r²SCAN+rVV10 relaxation in a fixed cell, 8 runs (cell with vacuum): from 42 s (40 atoms, 6 k-points, 5 steps) to 6.0 min (200 atoms, 2 k-points, 7 steps) on 16 vCPUs (Intel Xeon), summing to 20 min.", "Our DFT code, r²SCAN+rVV10 single point, 16 runs: from 14 s (40 atoms, 4 k-points, cell with vacuum) to 6.1 min (200 atoms, 4 k-points, cell with vacuum) on 16 vCPUs (Intel Xeon), summing to 19 min.", "Our DFT code, r²SCAN+rVV10 single point with band energies, 6 runs: from 10 s (40 atoms, 6 k-points, bands at 1 k-point) to 18 min (200 atoms, 4 k-points, bands at 12 k-points, cell with vacuum) on 16 vCPUs (Intel Xeon), summing to 28 min.", "Our DFT code, HSE06 single point with band energies (40 atoms, 6 k-points, bands at 2 k-points): 5.2 min on 32 vCPUs (Intel Xeon).", "Our DFT code, HSE06 single point (120 atoms, 1 k-point, cell with vacuum): 1.8 h on 32 vCPUs (Intel Xeon).", "Our DFT code, HSE06 single point, 3 runs (40 atoms, cell with vacuum): from 6.8 min (2 k-points) to 26 min (4 k-points) on 16 vCPUs (Intel Xeon), summing to 48 min.", "Together these used 97 vCPU-hours.", "These runs were for 4 cuts of its faces together."]}}